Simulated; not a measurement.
{"step": "Al(N(CH3)2)2(Me-amd)* → Al(N(CH3)2)(Me-amd)* + N(CH3)2*", "abbreviations": {"Me-amd": "N,N'-dimethylacetamidinate, C4H9N2"}, "face": "RhAl(110)", "about": "Part of a network of reactions for the thermal atomic layer deposition of RhAl on itself. The slab was cut from the crystal at rev-vdW-DF2's lattice (a = 2.990 Å), and is 6.4 Å thick, with its lowest 50% of atoms held and Al and Rh outermost. In rev-vdW-DF2 it had the lowest surface energy of 8 endings of 5 low-index faces that aren't polar, each in its smallest cell, at chemical potentials midway between those of the film's equilibria with its two neighbouring solids. In rev-vdW-DF2's tests of this slab with Cl, CO and an adatom, a finer k-mesh than the energies' moved an energy of adsorption by up to 0.04 eV (2.3%), a wider cell (where the site was the same) by 0.009 eV (0.5%), and more held layers by 0.06 eV (3.7%), where the percentages are of those energies' mean size.", "method": "Plane-wave PAW DFT in our DFT code. rev-vdW-DF2 made the structures and vibrations, from starts that learned potentials proposed, and r²SCAN+rVV10, optB88-vdW and RPBE are single points on those structures. optB88-vdW is close kin to rev-vdW-DF2, so their agreement shows little, and RPBE has no dispersion, so it binds large fragments too weakly. A star marks what is adsorbed. Each fragment is alone in its cell on a clean face, where a film that grows is crowded and rough. Energies are electronic, with no zero-point energy unless they say so. The slab is Al56Rh56, with its lowest 56 atoms held, in a cell of 1.77 nm² by 25 Å, with a dipole correction. Its k-mesh is 2×2 shifted for structures and 2×2 shifted for energies, which are extrapolated from a Gaussian smearing of 0.2 eV. Each energy had a search for lower electronic states. rev-vdW-DF2's also tested for a magnet, and the other methods have spin only where it found one. Wavenumbers are with the slab held still, so by the reduced mass the stretch of a bond to one of its atoms is too low, by up to about half where that atom is much the lighter. Reactants and products are each at their lowest found, and apart, from runs that aren't among those timed here. Free molecules and solids were relaxed in rev-vdW-DF2 too, in cells and meshes of their own, and each method has one cutoff for them and the slab. Atoms count as bonded within 1.22 times the sum of their covalent radii plus 0.1 Å, and hollows of different stacking aren't told apart.", "search": "The learned potential PET-MAD began 18 scans and 40 guesses with the bonds half made, and refined the lowest, which it also tried at 24 other places. Another learned potential climbed from 32 copies of the lowest tops. A second search began from a low pose of Al(N(CH3)2)2(Me-amd)* that DFT had relaxed, and DFT also tried pulling that apart. DFT tried 2 of the lowest paths, and a lower one may exist. Moves between sites and conformers are taken to be faster than the step. One calculator jumped between all these structures, which is the likely cause of any warning on its trajectory's energy.", "known_errors": ["Against 15 barriers of small molecules on Ru, Rh, Ir and NiAl, derived from measurements (three are those of functionals that match molecular beams, one of them RPBE), the mean absolute error was 0.41 eV (46% of the mean size) in rev-vdW-DF2, 0.50 (55%) in r²SCAN+rVV10, 0.35 (39%) in optB88-vdW and 0.16 (18%) in RPBE. On average rev-vdW-DF2 put the 7 from the gas 0.56 eV (77%) too low, the 5 splittings on the surface 0.29 eV (31%) too low and the 3 recombinations 0.28 eV (22%) too high. In rev-vdW-DF2, 29 differences between them of over 0.2 eV (0.87 on average) were 58% off, and 86% had the right sign. So rev-vdW-DF2 missed our pass mark (0.2 eV and 25%, with differences under 50% off and 85% right in sign). RPBE met it. Trends between faces are barely tested. No measured case had a halogen, a precursor or a large ligand, or was on Mo or a silicide.", "In all 26 whole reactions that were checked against tabulated enthalpies (of metal halides, carbonyls and RuO₄), all four methods put the way from the gaseous precursor to the film too far uphill, by a mean 1.6 to 1.9 eV a molecule (47% to 57% of the mean size). Their spread doesn't show this error, and how it's shared among the steps is unknown.", "A random 162 steps were searched again on PET-MAD alone, about three times as hard and from another seed. In rev-vdW-DF2 its top was over 0.1 eV lower (about 14% of a typical barrier) in 24, and that much higher in 11. Only 10 of the lower ones were converged saddles that lead to the products, and those were at most 0.5 eV lower.", "As a test of the program alone, VASP made r²SCAN+rVV10 single points on the same structures for 1099 steps of smaller fragments without spin. Its barriers differed from our DFT code's by a mean 0.004 eV (0.6% of their mean size), and by at most 0.03."], "outcome": "The top is a saddle that was converged on DFT's forces, with a negative curvature along its mode. DFT relaxations from its two sides gave the structures before and after it. Those could stop at 0.05 eV/Å, so either may be a shelf and no true minimum.", "top_above_the_reactants_eV": {"rev-vdW-DF2": 0.83, "r²SCAN+rVV10": 0.8, "optB88-vdW": 0.92, "RPBE": 0.89, "range": "0.12 eV, 14% of their mean size (0.12 eV without RPBE)"}, "top_above_the_free_molecule_eV": {"rev-vdW-DF2": -1.73, "r²SCAN+rVV10": -2.07, "optB88-vdW": -1.79, "RPBE": 0.75, "range": "2.82 eV, 178% of their mean size (0.34 eV without RPBE)", "signs": "differ, but only by RPBE's"}, "reaction_energy_eV": {"rev-vdW-DF2": -0.26, "r²SCAN+rVV10": -0.26, "optB88-vdW": -0.17, "RPBE": -0.64, "range": "0.47 eV, 141% of their mean size (0.09 eV without RPBE)", "signs": "agree"}, "rates": {"about": "By transition-state theory, at kT/h over the highest in free energy of the top and the two sides, with no tunnelling, diffusion or count of equivalent paths. Where two fragments meet, a constant is per site, and is to be multiplied by both coverages. The adsorbate's atoms vibrate harmonically on a rigid slab, with imaginary modes and those under 50 cm⁻¹ raised to that, which understates the entropy of what is loosely bound.", "°C": [200, 300, 400], "forward": {"rev-vdW-DF2_zero_point_change_to_the_top_eV": -0.06, "rev-vdW-DF2_prefactor_over_the_top_at_300_°C_per_s": "5.3e+13", "log10_rate_constant_per_s": {"rev-vdW-DF2": [5.4, 7.0, 8.0], "r²SCAN+rVV10": [5.8, 7.2, 8.2], "optB88-vdW": [4.4, 6.1, 7.3], "RPBE": [4.8, 6.4, 7.6], "range": [1.4, 1.1, 0.9], "range_without_RPBE": [1.4, 1.1, 0.9]}}, "backward": {"rev-vdW-DF2_zero_point_change_to_the_top_eV": 0.0, "rev-vdW-DF2_prefactor_over_the_top_at_300_°C_per_s": "2.1e+11", "log10_rate_constant_per_s": {"rev-vdW-DF2": [-0.2, 1.8, 3.2], "r²SCAN+rVV10": [0.1, 2.1, 3.4], "optB88-vdW": [-0.3, 1.7, 3.1], "RPBE": [-4.9, -2.1, -0.1], "range": [5.0, 4.2, 3.5], "range_without_RPBE": [0.4, 0.4, 0.3]}}, "from_the_gas": {"about": "Of an ideal gas that is trapped at every collision, and then either leaves or takes this step, on 15 sites a nm².", "collisions_per_site_and_s_at_10_Pa": [5700.0, 5200.0, 4800.0], "log10_chance_per_collision": {"rev-vdW-DF2": [0.0, 0.0, 0.0], "r²SCAN+rVV10": [0.0, 0.0, 0.0], "optB88-vdW": [0.0, 0.0, 0.0], "RPBE": [-17.5, -16.0, -14.9], "range": [17.5, 16.0, 14.9], "range_without_RPBE": [0.0, 0.0, 0.0]}}}, "in_rev-vdW-DF2": {"apart": {"Al(N(CH3)2)2(Me-amd)*": "Al to 2 Al and 1 Rh; N to 1 Al (×3)", "Al(N(CH3)2)(Me-amd)*": "Al to 2 Al and 2 Rh; N to 1 Al", "N(CH3)2*": "N to 1 Al and 1 Rh"}, "along_the_path": {"before": {"eV_against_the_top_on_the_structures_mesh": -0.48, "parting_Al1–N6_Å": 1.97, "bonded": "Al to 2 Al and 2 Rh; N to 1 Al (×2); N to 1 Rh"}, "top": {"eV_against_the_top_on_the_structures_mesh": 0.0, "parting_Al1–N6_Å": 2.62, "bonded": "Al to 2 Al and 2 Rh; N to 1 Al (×2); N to 1 Rh"}, "after": {"eV_against_the_top_on_the_structures_mesh": -0.41, "parting_Al1–N6_Å": 3.75, "bonded": "Al to 1 Al and 1 Rh; N to 1 Al and 1 Rh; N to 1 Al"}}, "at_the_top": {"bonds_to_the_slab_Å": {"Al1–Rh(s)": [2.41, 2.92], "Al1–Al(s)": [2.78, 3.04], "N6–Al(s)": [2.0], "N24–Rh(s)": [2.43], "N30–Al(s)": [2.02]}, "own_bonds_Å": {"C2–N6": 1.48, "N6–C7": 1.47, "Al1–N15": 1.81, "C11–N15": 1.45, "N15–C16": 1.45, "Al1–N24": 2.0, "C20–N24": 1.47, "N24–C25": 1.37, "C25–C26": 1.5, "C25–N30": 1.32, "N30–C31": 1.47}, "bader_charge_e": -0.19, "bader_charges_e": {"Al1": 2.16, "C2": 0.3, "N6": -1.3, "C7": 0.3, "C11": 0.34, "N15": -1.39, "C16": 0.37, "C20": 0.32, "N24": -1.28, "C25": 0.96, "C26": 0.01, "N30": -1.35, "C31": 0.31}, "work_function_eV": {"clean": 5.02, "with_it": 3.96}, "d_band_centre_of_the_bonded_atoms_when_clean_eV": -1.62, "largest_move_of_a_slab_atom_Å": 0.24, "wavenumbers_cm-1": "165i 53 61 71 78 94 102 110 116 127 135 162 169 200 204 206 218 225 232 241 250 258 284 295 301 317 339 347 365 379 395 409 482 525 536 602 621 803 881 939 971 997 1004 1020 1054 1058 1079 1080 1087 1090 1106 1107 1121 1131 1137 1159 1181 1250 1318 1352 1370 1372 1389 1391 1399 1401 1407 1411 1412 1417 1419 1421 1426 1427 1430 1438 1445 1448 1452 1467 1510 2822 2822 2833 2838 2865 2887 2891 2891 2904 2940 2946 2949 2949 2957 2961 2963 2984 2995 2998 3055 3071", "structure_Å": "Al1 0.00 0.00 2.05; C2 -2.56 1.52 2.74; H3 -3.46 2.15 2.76; H4 -2.22 1.35 3.78; H5 -2.85 0.53 2.33; N6 -1.49 2.15 1.95; C7 -1.08 3.36 2.69; H8 -1.95 4.01 2.88; H9 -0.34 3.94 2.12; H10 -0.65 3.08 3.67; C11 -1.65 -1.60 3.75; H12 -2.03 -1.87 2.75; H13 -1.33 -2.54 4.25; H14 -2.50 -1.18 4.34; N15 -0.55 -0.65 3.64; C16 -0.04 -0.29 4.95; H17 -0.84 0.13 5.60; H18 0.75 0.46 4.87; H19 0.38 -1.17 5.49; C20 2.19 1.98 3.00; H21 3.20 2.31 2.71; H22 2.12 1.94 4.10; H23 1.49 2.75 2.64; N24 1.84 0.70 2.37; C25 2.54 -0.40 2.79; C26 3.58 -0.27 3.86; H27 4.31 0.50 3.56; H28 3.15 0.05 4.82; H29 4.13 -1.21 4.01; N30 2.27 -1.55 2.20; C31 2.59 -2.80 2.90; H32 2.07 -3.62 2.37; H33 2.23 -2.77 3.94; H34 3.66 -3.04 2.88; Al(s) -0.73 1.85 0.11; Al(s) 1.80 -1.65 0.23; Rh(s) -0.62 -0.73 -0.16; Rh(s) 1.78 1.01 -0.04"}}, "notes": ["Whatever has over nine atoms other than H is in a wider cell than the rest. Each energy is taken against its own cell's clean slab.", "No barrier was sought between the gas and its adsorbed state."], "run_times": ["a search for a fragment's poses with the learned potential PET-MAD (146 atoms): 1,184 s on 16 vCPUs (AMD EPYC).", "a search for a step's saddles with the learned potential PET-MAD, 2 runs (146 atoms): 1,141 to 3,212 s each on 16 vCPUs (AMD EPYC, Intel Xeon).", "rev-vdW-DF2 search for a saddle and its ends in our DFT code, with the learned potential PET-MAD choosing the steps, 3 runs (146 atoms): 2,538 to 6,497 s each on 16 vCPUs (AMD EPYC, Intel Xeon).", "rev-vdW-DF2 relaxation of a slab in our DFT code (112 atoms): 67 s on 16 vCPUs (AMD EPYC).", "rev-vdW-DF2 single point on a slab in our DFT code, with a search for lower electronic states, 3 runs (112 to 146 atoms): 44 to 496 s each on 16 vCPUs (AMD EPYC).", "r²SCAN+rVV10 single point on a slab in our DFT code, with a search for lower electronic states, 2 runs (112 to 146 atoms): 207 to 428 s each on 16 vCPUs (AMD EPYC).", "optB88-vdW single point on a slab in our DFT code, with a search for lower electronic states, 2 runs (112 to 146 atoms): 54 to 58 s each on 16 vCPUs (AMD EPYC).", "RPBE single point on a slab in our DFT code, with a search for lower electronic states, 2 runs (112 to 146 atoms): 45 to 47 s each on 16 vCPUs (AMD EPYC).", "searches for saddles and their ends with a learned potential, and not DFT (146 atoms): 24 s on one shared H100.", "rev-vdW-DF2 force constants of an adsorbate by finite differences in our DFT code, 6 runs (146 atoms): 878 to 3,310 s each on 16 vCPUs (AMD EPYC, Intel Xeon)."]}